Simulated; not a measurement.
{"formula": "Ag6SeS2", "space_group": "C2/m", "property": "relaxed structure and formation energy", "method": {"name": "r²SCAN", "program": "dft", "known_error": "On compounds other than oxides and halides in our tests, it missed measured formation enthalpies by 0.06 eV per atom and volumes by 1.6% on average. Its competing phases and elements may have used any of our builds. Put on one zero, their energies agreed within 0.13 meV per atom in nine of ten, but about one magnetic run in fifty ended in another state."}, "notes": ["A learned potential took the relaxation's first steps, and DFT finished it. No distortion of lower symmetry was looked for, except any that an order of spins or orbitals brings, so the crystal may be unstable against one.", "The hull is built from a list of measured and predicted phases of these elements, in the same method. Most of those were relaxed by a learned potential and then loosely by DFT, which in a few left the potential's cell as it was.", "In our tests the cohesive energies of 22 transition metals missed by 0.4 eV per atom on average, and a compound carries its elements' errors in proportion.", "A label such as Ag1 counts that element's sites, in the structure's order.", "The formation energy is relative to fcc Ag, trigonal Se and orthorhombic S₈.", "Our list of phases has no other structure of this formula, so none was compared.", "r²SCAN puts Cu's and Ag's filled d levels too high, so such a compound's gap is typically 0.6 to 1.1 eV too narrow, and can close."], "caution": "Some of these results are doubtful; see the notes after them.", "values": {"formation_energy_eV_per_atom": -0.045, "energy_above_hull_meV_per_atom": 82, "cohesive_energy_eV_per_atom": 2.9, "band_gap_eV": 0.18, "gap_is_direct": false, "least_direct_gap_eV": 0.45, "density_g_per_cm3": 6.22, "volume_Å3_per_atom": 23.45, "magnetic_order": "none", "dimensions_of_bonding": 3, "is_polar": false, "nearest_neighbours_Å": {"Ag–S": 2.46, "Ag–Se": 2.55}, "neighbours": {"Ag1": "2 S at 2.46 and 2.70 Å, 1 Se at 2.55 Å and 5 Ag (1 at 2.94, 2 at 3.02 and 2 at 3.10 Å)", "Ag2": "2 S at 2.50 Å (119° apart) and 8 Ag at 2.94 to 3.15 Å [1 more S at 3.32 Å]", "Ag3": "1 S at 2.50 Å, 2 Se at 2.73 Å and 5 Ag (2 at 3.10, 2 at 3.11 and 1 at 3.15 Å)", "Se": "6 Ag (2 at 2.55 and 4 at 2.73 Å)", "S": "5 Ag (1 at 2.46, 3 at 2.50 and 1 at 2.70 Å)"}, "lowest_mixture_of_other_formulas": [{"formula": "Ag2S", "space_group": "Cmcm", "share_of_atoms": 0.667, "formation_energy_eV_per_atom": -0.125, "structure_is_from": "the Materials Project"}, {"formula": "Ag2Se", "space_group": "P2_12_12_1", "share_of_atoms": 0.333, "formation_energy_eV_per_atom": -0.132, "structure_is_from": "the Materials Project"}], "energy_above_that_mixture_meV_per_atom": 82}, "structure": {"cell": {"a": 13.289, "b": 4.308, "c": 8.274, "beta": 116.99}, "sites": [["Ag", "4i", 0.0519, 0, 0.3371], ["Ag", "4i", 0.2924, 0, 0.4231], ["Ag", "4i", 0.3646, 0, 0.8428], ["Se", "2a", 0, 0, 0], ["S", "4i", 0.1536, 0, 0.6705]], "relaxed_in": "r²SCAN", "before_relaxation": {"source": "a calculated one from the Alexandria database", "space_group": "C2/m", "cell": {"a": 13.36, "b": 4.353, "c": 8.444, "beta": 117.61}, "sites": [["Ag", "4i", 0.0488, 0, 0.3329], ["Ag", "4i", 0.2932, 0, 0.423], ["Ag", "4i", 0.3649, 0, 0.8422], ["Se", "2a", 0, 0, 0], ["S", "4i", 0.1527, 0, 0.6644]]}}, "notes_on_the_results": {"notes": ["With a gap as narrow as this crystal's, r²SCAN can put the wrong valley lowest, as it does in Ge.", "In a separate calculation of its elastic constants at 0 K, a strain lowered the structure's energy, so it came out mechanically unstable. These values are for it undistorted.", "Through its 1 Se and 2 S, Ag1 shares an edge with 1 Ag, and corners with 11 Ag (Ag–S/Se–Ag 72 to 180°). Through its 2 S, Ag2 shares corners with 8 Ag (Ag–S–Ag 75 to 119°). Through its 2 Se and 1 S, Ag3 shares an edge with 1 Ag, and corners with 12 Ag (Ag–Se/S–Ag 72 to 180°).", "No moments survive from a start with parallel spins.", "The band gap is indirect, from the zone-boundary point k = (1, 0, −0.5) to Γ. The least direct gap lies at Γ. Here k is in the reciprocal axes of the conventional cell."]}, "run_times": {"relaxation_and_ground_state": ["The learned potential PET-MAD, first guess at the structure, which DFT may not use (9 atoms): 20 s on 4 vCPUs (AMD EPYC).", "r²SCAN single point, 5 runs (9 atoms): from 9 s (54 k-points, light settings) to 21 s (189 k-points) on 4 vCPUs (AMD EPYC), summing to 75 s.", "r²SCAN relaxation (9 atoms, 108 k-points, 7 steps): 12 s on 16 vCPUs (AMD EPYC).", "r²SCAN single point with band energies (9 atoms, 108 k-points, bands at 205 k-points): 12 s on 16 vCPUs (AMD EPYC).", "r²SCAN single point with band energies (9 atoms, 108 k-points, bands at 20 k-points): 13 s on 4 vCPUs (AMD EPYC).", "Together these used 14 vCPU-minutes."]}}